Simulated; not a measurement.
{"formula": "CaMgMnO4F", "space_group": "C2/c", "property": "refractive index and optical absorption", "method": {"name": "r²SCAN+U by independent particles, moved to HSE06's gap, without excitons, local fields, phonons or spin–orbit coupling", "program": "dft", "known_error": "We have no test on magnets, and in our tests on 54 other crystals with direct gaps over 1.2 eV, it missed the refractive index measured below the gap by 3% on average."}, "notes": ["In a magnet one shift for all transitions is crude, and those within an ion's own shell, which colour many such crystals, are missing.", "The onsets share the error of HSE06's gap. In our tests on 44 magnetic insulators of 3d metals, HSE06 missed the measured gap, mostly an edge of absorption, by 0.7 eV on average, and was usually too wide.", "Coordinates of k are in the reciprocal axes of the conventional cell.", "The remaining notes are on the crystal's structure and ground state.", "In our tests on oxides, the gap in r²SCAN with a U missed measured ones by 0.5 eV on average, and was about as often too wide as too narrow.", "r²SCAN+U can choose the wrong magnetic order, or give one to a crystal that really has none."], "structure": {"cell": {"a": 6.714, "b": 8.922, "c": 7.041, "beta": 113.38}, "sites": [["Ca", "4e", 0, 0.3329, 0.25], ["Mg", "4a", 0, 0, 0], ["Mn", "4e", 0, 0.6792, 0.25], ["O", "8f", 0.1142, 0.2156, 0.6189], ["O", "8f", 0.1774, 0.439, 0.9209], ["F", "4e", 0, 0.0807, 0.25]], "relaxed_in": "r²SCAN+U (U = 1.7 eV on Mn)", "starting_structure": "a calculated one from the Open Quantum Materials Database"}, "values": {"refractive_index_at_long_wavelengths": 1.9, "electronic_permittivity": 3.61, "refractive_index_at_589_nm": 1.96, "refractive_index_at_589_nm_by_polarisation": {"nearly perpendicular to the bc plane": 1.92, "at 4° from c": 1.96, "along b": 1.99}, "birefringence_at_long_wavelengths": 0.064, "birefringence_at_589_nm": 0.072, "abbe_number": 21, "onset_of_direct_absorption_at_1_per_μm_eV": 3.59, "onset_above_band_gap_eV": 0.09, "onset_of_direct_absorption_at_10_per_μm_eV": 3.83, "direct_absorption_at_589_nm_per_μm": 0, "efficiency_of_an_ideal_solar_cell_0.5_μm_thick_by_direct_absorption_percent": 0.9}, "ground_state": {"method": "r²SCAN+U", "program": "dft", "energy_above_hull_meV_per_atom": 91, "magnetic_order": "antiferromagnetic"}, "notes_on_the_results": {"notes": ["Every transition is moved up by 1.43 eV, which makes the least direct gap 3.59 eV, as in HSE06. The band gap in HSE06 is 3.50 eV, and without phonons nothing is absorbed between the two.", "The transition across r²SCAN+U's least direct gap, at a point near k = (0.06, 1, −0.33), is weak: its Kane energy 2|p|²/m is 0.13 eV, as a mean over polarisations. No transition at that point up to 3.0 eV higher has a mean Kane energy of 1 eV.", "Some polarisation reaches 1 per μm at 3.59 eV, and at 3.70 eV all of them do, a spread of 0.11 eV. The first polarisation lies along b and the last at 30° from c, 90° apart.", "Up to 11 eV, the mean ε₂, smoothed by 0.1 eV, has peaks of 1.2 at 4.0 eV, 4.3 at 6.4 eV, 4.3 at 7.5 eV and 3.9 at 8.2 eV."]}, "run_times": {"this_property": ["HSE06 single point with band energies (16 atoms, 45 k-points, bands at 7 k-points, spin-polarised): 45 s on 16 vCPUs (AMD EPYC).", "r²SCAN+U single point with independent-particle optics (16 atoms, 245 k-points, 131 bands, k·p interpolation between the k-points, spin-polarised): 97 s on 16 vCPUs (AMD EPYC).", "r²SCAN+U single point with independent-particle optics (16 atoms, 245 k-points, 1 k-point for the optics, 43 empty bands, spin-polarised): 66 s on 16 vCPUs (AMD EPYC).", "Together these used 55 vCPU-minutes."]}}